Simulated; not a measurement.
{"formula": "BiI3", "space_group": "R-3", "property": "relaxed structure and ground state", "method": {"name": "PBE+D3", "program": "dft", "in_general": "The crystal is relaxed with density functional theory in a plane-wave PAW code, using PBE+D3, with spin. That is PBE, a GGA functional, with the D3(BJ) correction for dispersion forces. DFT starts from a learned potential's guess (PET-MAD or PET-OMat) where that lies near the starting structure, and from the starting structure too where the guess goes far. A few collinear magnetic orders are tried wherever a moment survives, and the relaxation keeps the starting symmetry unless such an order lowers it. All this is at 0 K, for perfectly ordered crystals, without zero-point energy, spin–orbit coupling or a Hubbard U.", "caveats": ["Spin–orbit coupling, which is left out, may narrow this gap. In our tests on 266 insulators with bismuth, pooled over methods from PBE and r²SCAN to hybrids and G₀W₀, it took 0.45 eV off the gap in the median, and up to 1.7."]}, "values": {"volume_Å3_per_atom": 42.16, "density_g_per_cm3": 5.81, "formation_energy_eV_per_atom": -0.449, "band_gap_eV": 2.36, "least_direct_gap_eV": 2.39, "magnetic_order": "none"}, "structure": {"cell": {"a": 7.525, "c": 20.632}, "sites": [["Bi", "6c", 0, 0, 0.1665], ["I", "18f", -0.0001, 0.3353, 0.921]], "relaxed_in": "PBE+D3", "starting_structure": "a measured one from the Crystallography Open Database", "before_relaxation": {"space_group": "R-3", "cell": {"a": 7.516, "c": 20.718}, "sites": [["Bi", "6c", 0, 0, 0.1667], ["I", "18f", 0.002, 0.3415, 0.9195]]}}, "measured": ["Measured at an unlisted temperature: a = 7.516 Å and c = 20.718 Å (Zeitschrift für Kristallographie 123, 67, 1966; COD 8104287). The relaxed volume is 0.2% smaller. In the measured cell, the relaxed fractional coordinates put every atom within 0.06 Å of its measured place."], "notes_on_the_results": {"notes": ["Relaxed BiI₃: space group R-3, 8 atoms in the primitive cell, 42.16 Å³ per atom, 5.81 g/cm³", "Neighbours: Bi has 6 I (3 at 3.09 and 3 at 3.10 Å) [BiI₆ octahedron]. I has 2 Bi at 3.09 and 3.10 Å (89° apart).", "The strongest bonds, judged by their lengths, form layers, and the shortest contact between those is I–I at 4.10 Å.", "Formation energy: −0.449 eV per atom, from rhombohedral Bi (space group R-3m) and solid I₂ (space group Cmce).", "Magnetism: no moments survive from a start with parallel spins.", "Band gap (PBE+D3): 2.36 eV, indirect, from a point near k = (0.07, 0.09, 0.72) to a point near k = (0, 0, 1). At their nearest, the two edges' k-points lie 0.16 Å⁻¹ apart. The least direct gap is 2.39 eV, at a point near k = (0, 0, 1). Spin–orbit coupling, which is left out, may narrow this gap. In our tests on 266 insulators with bismuth, pooled over methods from PBE and r²SCAN to hybrids and G₀W₀, it took 0.45 eV off the gap in the median, and up to 1.7. Here k is in the reciprocal axes of the conventional cell."]}, "run_times": {"this_calculation": ["PBE+D3 single point (8 atoms, 3×3×3 k-mesh, spin-polarised): 7 s on 4 vCPUs (AMD EPYC).", "PBE+D3 relaxation (8 atoms, 3×3×3 k-mesh, 6 steps): 9 s on 4 vCPUs (AMD EPYC).", "PBE+D3 relaxation (8 atoms, 5×5×5 k-mesh, 5 steps): 7 s on 16 vCPUs (AMD EPYC).", "PBE+D3 single point with band energies, 3 runs (8 atoms, 3×3×3 k-mesh): from 6 s (bands at 15 k-points) to 11 s (bands at 52 k-points) on 4 vCPUs (AMD EPYC), summing to 26 s.", "s-dftd3, D3 dispersion energies at several volumes (8 atoms): 1 s on 4 vCPUs (Intel Xeon).", "Together these used 4.7 vCPU-minutes."]}}